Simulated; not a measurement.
{"formula": "Fr2TlCuBr6", "space_group": "Fm-3m", "property": "optical response and colour of a metal", "method": {"name": "r²SCAN+rVV10", "program": "dft", "known_error": "In our tests on 21 metals, its reflectance near 633 nm missed the measured one by 4 percentage points in the median, but by 19 to 28 in copper, TiN and AuAl₂, and in an earlier test by 38 in VN."}, "notes": ["The spectrum is that of independent particles, without local fields or spin–orbit coupling. The free electrons' damping isn't calculated, but taken as 0.1 eV. The transitions between bands are smeared by 0.1 eV, and their lifetimes, which would smooth peaks and dips, are left out.", "A reflectance is a flat surface's at normal incidence, and the colour is that of its mirror reflection in daylight. They and ε are means over polarisations. The film is free-standing and has that mean ε, and the sunlight is AM1.5G. The sphere is far smaller than the wavelength, and a value for a range is a mean over photon energy. The dip is the lowest clear local minimum from 390 to 750 nm, and its place is only rough.", "The lowest plasmon is taken as the first energy at which ε₁ rises through zero with an ε₂ under 2, or under 5 if that zero is sharp. The strongest peak of energy loss can lie far higher.", "The remaining notes are on the crystal's structure and ground state.", "Nearly all the compounds of Fr from which the hull is built are copies of like elements' compounds, so a missing competing phase is likelier than usual.", "r²SCAN+rVV10 puts Cu's and Ag's filled d levels too high, so such a compound's gap is typically 1 to 2 eV too narrow, and can close."], "values": {"unscreened_plasma_energy_of_free_electrons_eV": 1.6, "lowest_plasmon_eV": 1.95, "interband_onset_eV": null, "width_of_clear_window_above_plasmon_eV": 2.14, "reflectance_percent": {"450 nm": 7, "550 nm": 3, "633 nm": 16, "650 nm": 28}, "permittivity_at_633_nm": {"ε1": 0.05, "ε2": 0.91}, "dip_in_reflectance": {"wavelength_nm": 570, "reflectance_percent": 3}, "interband_ε2": {"0.5 eV": 10, "0.75 eV": 11, "1 eV": 9.2, "1.25 eV": 7.5, "1.5 eV": 6.0, "2 eV": 0.81, "3 eV": 0.85, "5 eV": 2.0}, "colour_CIELAB": {"L*": 26, "a*": 29, "b*": -9, "C*": 30}, "sunlight_absorbed_by_an_opaque_piece_percent": 73, "daylight_through_a_10_nm_film_percent": 92, "absorption_of_a_small_sphere_in_water_um2_per_um3": {"400 to 700 nm": 10, "700 to 1350 nm": 22}, "mean_interband_ε2_from_800_to_2500_nm": 8.9}, "structure": {"cell": {"a": 10.873}, "sites": [["Fr", "8c", 0.25, 0.25, 0.25], ["Tl", "4a", 0, 0, 0], ["Cu", "4b", 0.5, 0.5, 0.5], ["Br", "24e", 0.2621, 0, 0]], "relaxed_in": "r²SCAN+rVV10", "starting_structure": "a guess, made by putting other elements into another crystal's structure, with its cell estimated from like compounds, by learned potentials and a fit to DFT's volumes"}, "ground_state": {"method": "r²SCAN+rVV10", "program": "dft", "energy_above_hull_meV_per_atom": 0, "magnetic_order": "none"}, "notes_on_the_results": {"notes": ["The mean ε₁ first rises through zero at 0.53 eV, but with an ε₂ of 12 that is too damped to count as a plasmon. The lowest zero that is sharp, or has little loss, is the plasmon at 1.95 eV.", "Up to 8 eV, the mean ε₂ of the transitions between bands has local peaks of 0.88 at 3.0 eV and 2.4 at 4.6 eV. It is already over 1 at 0.3 eV, the lowest energy that is looked at, so no onset is given. But it falls under 1 higher up. Counting only energies below 5 eV, it stays there longest from 1.92 eV, and that stretch ends at 4.09 eV. It stays under 1 from the plasmon up to 4.09 eV, which is a clear window of 2.14 eV.", "Between 0.5 and 5 eV, a small sphere of it in water absorbs with its most prominent peak at 1.74 eV, where its cross-section for each volume is 51 μm² per μm³ and ε is −1.9 + 2.6i. The sphere's plasmon needs ε₁ near −3.5 and a small ε₂."]}, "run_times": {"this_property": ["r²SCAN+rVV10 single point with independent-particle optics (10 atoms, 6×6×6 k-mesh, 86 empty bands, k·p interpolation between the k-points): 20 min on 4 vCPUs (Intel Xeon)."]}}